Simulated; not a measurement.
{"formula": "Ti4Co5Ni", "space_group": "P4/mmm", "property": "magnetic moments under pressure", "method": {"name": "r²SCAN, from cells of slightly less and more volume with the shape and atoms relaxed, at 0 K", "program": "dft", "known_error": "In our tests of r²SCAN on three strongly magnetic metals, the net moment's fall with pressure was within 12% of the measured one in two of them, but three times too small in YFe₂, and in 29 crystals whose d ln m/d ln V was 1 or more, another meta-GGA found no magnetic order in half, and typically differed by a factor of two in the rest."}, "notes": ["The remaining notes are on the crystal's structure and ground state.", "r²SCAN puts the magnetic metals Cr, Fe and Co too low in energy beside many of their compounds, so one that has been made can seem unstable, most of all where that element is among its competing phases.", "r²SCAN can give a metal moments that are too large, or that the real one lacks, and can choose the wrong order."], "caution": "The crystal's structure or ground state is in some doubt; see the notes after the results.", "values": {"log_moment_slope_with_log_volume": 1.63, "hydrostatic_bulk_modulus_GPa": 165}, "structure": {"cell": {"a": 2.989, "c": 14.341}, "sites": [["Ti", "2g", 0, 0, 0.1046], ["Ti", "2g", 0, 0, 0.314], ["Co", "1c", 0.5, 0.5, 0], ["Co", "2h", 0.5, 0.5, 0.2081], ["Co", "2h", 0.5, 0.5, 0.4095], ["Ni", "1b", 0, 0, 0.5]], "relaxed_in": "r²SCAN", "starting_structure": "a calculated one from the Materials Project"}, "ground_state": {"method": "r²SCAN", "program": "dft", "energy_above_hull_meV_per_atom": 61, "magnetic_order": "ferrimagnetic", "kind_of_order_is_decided_in_this_method": false}, "notes_on_the_results": {"notes": ["With 2% less and more volume (steps of 0.02 in ln V), and the shape and atoms relaxed, in the same magnetic order, the pressure changes by +3.45 and −3.16 GPa, which is a bulk modulus of 165 GPa. Each 1% of volume changes a by 0.33% and c by 0.34%.", "The integral of the spin density's size, which is 1.01 μB per atom, changes by −3.30% when squeezed and by +3.23% when stretched, so d ln m/d ln V is 1.63. The net moment changes by −0.036 and +0.033 μB per formula unit.", "The remaining notes are on the crystal's structure and ground state.", "The magnetic order is undecided, since the lowest states are too close to rank with confidence.", "In its magnetic order, a distortion shifts atoms by up to 0.03 Å, which is averaged out in the structure that is given."]}, "run_times": {"this_property": ["r²SCAN relaxation in a fixed cell, 5 runs (10 atoms, 676 k-points, spin-polarised): from 17 s (1 step) to 82 s (5 steps) on 16 vCPUs, summing to 4.3 min."]}}